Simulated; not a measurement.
{"material": "amorphous Nb₀.₆P₀.₄O₂.₅ on GaN", "family": "amorphous insulators on GaN and silicon carbide", "design": {"channel": "GaN", "host": "Nb", "guest": "P", "share": 0.4, "nitrogen": 0}, "what": "one periodic stack of amorphous Nb₀.₆P₀.₄O₂.₅ and GaN(0001), with two interfaces", "formula": "Ga120Nb18H18N120O84P12", "method": "Quenched from the melt with the learned potential PET-MAD, and partly relaxed in r²SCAN with the channel's inner planes held. The barriers use this stack's line-up, HSE06 edges for the channel, and dielectric-dependent PBE0 edges for the vibrating glass. The channel is two mirrored halves, whose backs are capped with hydrogen and face each other across a gap.", "check_against_measurements": {"summary": "Barriers for holes were compared with 18 photoemission values from three groups, mostly of simple oxides on GaN. A change of insulator within one group's values was 0.63 eV off, against 1.03 eV for predicting no change, but among the metal oxides alone it was hardly better than predicting no change. Barriers for electrons failed the same check (1.6 eV off, no better than no change), and oxynitrides, the interface's own dipole and the other properties are unchecked.", "properties": {"barrier for holes": {"bar": "missed, with an error in a change of 0.63 eV, where 0.5 was allowed and predicting no change gives 1.03", "least_change_taken_as_resolved": "0.65 eV"}}, "failed": {"barrier for electrons": "an error in a change of 1.63 eV, against a bar of 0.50 and 1.60 for predicting no change"}}, "known_limit": "Against 12 measured cases on GaN and SiC, ten of this method's conduction edges were within about 0.8 eV, as often high as low. MgO's was about 3 eV too low, and that of an oxide of Al and Ti 1.5 eV too high. So a change in the barrier for electrons between insulators was no better than predicting none.", "caveats": ["By our own rule, a cell is partly crystallised if its cations' strongest Bragg peak is over half a perfect crystal's. Glassy ones have 0.15 to 0.4 of it, and some lie between.", "The hybrid's gaps of these glasses can miss those of real films by about 2 eV either way. Silica's is 9.9 eV against a measured 8.9 (Afanas'ev and Stesmans, 2000), and MgO's barriers on GaN are 2.3 eV for holes and 0.1 for electrons, against a measured 1.2 and 2.8 (Supardan and colleagues, 2019)."], "quench_ps": 13.8, "partly_crystallised": false, "strongest_bragg_peak_of_the_cations": 0.302, "barriers_ev": {"electrons": 1.053, "holes": 1.547}, "r2scan_gap_at_one_k_point_ev": 2.425, "largest_force_left_ev_angstrom": 0.166, "structure_from_learned_potential": {"lattice_angstrom": [[9.567, 5.524, 0.0], [-9.567, 5.524, 0.0], [0.0, 0.0, 48.665]], "sites_fractional": [["Ga", 0.0042, 0.5005, 0.5772], ["Ga", 0.1723, 0.8362, 0.5769], ["Ga", 0.9988, 0.0024, 0.5747], ["Ga", 0.1663, 0.3313, 0.5747], ["Ga", 0.3377, 0.6724, 0.5748], ["Ga", 0.3268, 0.1599, 0.5778], ["Ga", 0.5, 0.5014, 0.5774], ["Ga", 0.6704, 0.8338, 0.5787], ["Ga", 0.506, 0.0034, 0.5759], ["Ga", 0.6672, 0.3324, 0.5762], ["Ga", 0.8381, 0.6697, 0.5762], ["Ga", 0.8331, 0.1673, 0.5748], ["N", 0.1684, 0.669, 0.5636], ["N", 0.3381, 0.0017, 0.5635], ["N", 0.1677, 0.1664, 0.5625], ["N", 0.3336, 0.5013, 0.5633], ["N", 0.5073, 0.8379, 0.5631], ["N", 0.4964, 0.3312, 0.5656], ["N", 0.6682, 0.6661, 0.5639], ["N", 0.8291, 0.9993, 0.5625], ["N", 0.668, 0.1696, 0.5616], ["N", 0.8362, 0.5006, 0.5646], ["N", 0.006, 0.8362, 0.5632], ["N", 0.0003, 0.3339, 0.5627], ["Ga", 0.1667, 0.6672, 0.5233], ["Ga", 0.3342, 0.0004, 0.5234], ["Ga", 0.167, 0.1664, 0.5228], ["Ga", 0.3337, 0.5002, 0.5231], ["Ga", 0.5023, 0.8348, 0.5232], ["Ga", 0.4991, 0.3328, 0.5241], ["Ga", 0.6668, 0.6671, 0.5237], ["Ga", 0.8317, 0.9993, 0.5229], ["Ga", 0.6666, 0.1668, 0.5225], ["Ga", 0.8339, 0.5, 0.5237], ["Ga", 0.0012, 0.8336, 0.5232], ["Ga", 0.9997, 0.3334, 0.5229], ["N", 0.0, 0.5, 0.51], ["N", 0.1667, 0.8333, 0.51], ["N", 0.0, 0.0, 0.51], ["N", 0.1667, 0.3333, 0.51], ["N", 0.3333, 0.6667, 0.51], ["N", 0.3333, 0.1667, 0.51], ["N", 0.5, 0.5, 0.51], ["N", 0.6667, 0.8333, 0.51], ["N", 0.5, 0.0, 0.51], ["N", 0.6667, 0.3333, 0.51], ["N", 0.8333, 0.6667, 0.51], ["N", 0.8333, 0.1667, 0.51], ["Ga", 0.0, 0.5, 0.4698], ["Ga", 0.1667, 0.8333, 0.4698], ["Ga", 0.0, 0.0, 0.4698], ["Ga", 0.1667, 0.3333, 0.4698], ["Ga", 0.3333, 0.6667, 0.4698], ["Ga", 0.3333, 0.1667, 0.4698], ["Ga", 0.5, 0.5, 0.4698], ["Ga", 0.6667, 0.8333, 0.4698], ["Ga", 0.5, 0.0, 0.4698], ["Ga", 0.6667, 0.3333, 0.4698], ["Ga", 0.8333, 0.6667, 0.4698], ["Ga", 0.8333, 0.1667, 0.4698], ["N", 0.1667, 0.6667, 0.4567], ["N", 0.3333, 1.0, 0.4567], ["N", 0.1667, 0.1667, 0.4567], ["N", 0.3333, 0.5, 0.4567], ["N", 0.5, 0.8333, 0.4567], ["N", 0.5, 0.3333, 0.4567], ["N", 0.6667, 0.6667, 0.4567], ["N", 0.8333, 1.0, 0.4567], ["N", 0.6667, 0.1667, 0.4567], ["N", 0.8333, 0.5, 0.4567], ["N", 0.0, 0.8333, 0.4567], ["N", 1.0, 0.3333, 0.4567], ["Ga", 0.1667, 0.6667, 0.4164], ["Ga", 0.3333, 1.0, 0.4164], ["Ga", 0.1667, 0.1667, 0.4164], ["Ga", 0.3333, 0.5, 0.4164], ["Ga", 0.5, 0.8333, 0.4164], ["Ga", 0.5, 0.3333, 0.4164], ["Ga", 0.6667, 0.6667, 0.4164], ["Ga", 0.8333, 1.0, 0.4164], ["Ga", 0.6667, 0.1667, 0.4164], ["Ga", 0.8333, 0.5, 0.4164], ["Ga", 0.0, 0.8333, 0.4164], ["Ga", 1.0, 0.3333, 0.4164], ["N", 0.0, 0.5, 0.4033], ["N", 0.1667, 0.8333, 0.4033], ["N", 0.0, 0.0, 0.4033], ["N", 0.1667, 0.3333, 0.4033], ["N", 0.3333, 0.6667, 0.4033], ["N", 0.3333, 0.1667, 0.4033], ["N", 0.5, 0.5, 0.4033], ["N", 0.6667, 0.8333, 0.4033], ["N", 0.5, 0.0, 0.4033], ["N", 0.6667, 0.3333, 0.4033], ["N", 0.8333, 0.6667, 0.4033], ["N", 0.8333, 0.1667, 0.4033], ["Ga", 0.0, 0.5, 0.3631], ["Ga", 0.1667, 0.8333, 0.3631], ["Ga", 0.0, 0.0, 0.3631], ["Ga", 0.1667, 0.3333, 0.3631], ["Ga", 0.3333, 0.6667, 0.3631], ["Ga", 0.3333, 0.1667, 0.3631], ["Ga", 0.5, 0.5, 0.3631], ["Ga", 0.6667, 0.8333, 0.3631], ["Ga", 0.5, 0.0, 0.3631], ["Ga", 0.6667, 0.3333, 0.3631], ["Ga", 0.8333, 0.6667, 0.3631], ["Ga", 0.8333, 0.1667, 0.3631], ["N", 0.1667, 0.6667, 0.3499], ["N", 0.3333, 1.0, 0.3499], ["N", 0.1667, 0.1667, 0.3499], ["N", 0.3333, 0.5, 0.3499], ["N", 0.5, 0.8333, 0.3499], ["N", 0.5, 0.3333, 0.3499], ["N", 0.6667, 0.6667, 0.3499], ["N", 0.8333, 1.0, 0.3499], ["N", 0.6667, 0.1667, 0.3499], ["N", 0.8333, 0.5, 0.3499], ["N", 0.0, 0.8333, 0.3499], ["N", 1.0, 0.3333, 0.3499], ["H", 0.3333, 1.0, 0.329], ["H", 0.1667, 0.1667, 0.329], ["H", 0.3333, 0.5, 0.329], ["H", 0.5, 0.8333, 0.329], ["H", 0.6667, 0.6667, 0.329], ["H", 0.6667, 0.1667, 0.329], ["H", 0.8333, 0.5, 0.329], ["H", 0.0, 0.8333, 0.329], ["H", 1.0, 0.3333, 0.329], ["Ga", 0.0136, 0.5135, 0.9953], ["Ga", 0.1721, 0.8369, 0.0037], ["Ga", 0.0057, 0.9973, 0.9998], ["Ga", 0.1693, 0.3356, 0.0005], ["Ga", 0.3333, 0.6597, 0.9963], ["Ga", 0.3373, 0.1723, 0.0017], ["Ga", 0.5042, 0.5009, 0.002], ["Ga", 0.6659, 0.842, 0.9971], ["Ga", 0.5004, 0.003, 0.0017], ["Ga", 0.6711, 0.3308, 0.0001], ["Ga", 0.8306, 0.6666, 0.0025], ["Ga", 0.8422, 0.1704, 0.0023], ["N", 0.1732, 0.6717, 0.0134], ["N", 0.3367, 0.0068, 0.0146], ["N", 0.1666, 0.1668, 0.0131], ["N", 0.3366, 0.4996, 0.0137], ["N", 0.4989, 0.8353, 0.012], ["N", 0.5072, 0.3346, 0.014], ["N", 0.667, 0.6755, 0.0128], ["N", 0.8389, 0.9987, 0.0128], ["N", 0.672, 0.1659, 0.0139], ["N", 0.8368, 0.4998, 0.0122], ["N", 0.0006, 0.8316, 0.0142], ["N", 0.0047, 0.3431, 0.0125], ["Ga", 0.1674, 0.6657, 0.053], ["Ga", 0.3342, 0.0011, 0.0542], ["Ga", 0.1662, 0.1668, 0.0533], ["Ga", 0.3335, 0.5008, 0.0532], ["Ga", 0.4995, 0.8324, 0.0524], ["Ga", 0.5014, 0.3336, 0.0538], ["Ga", 0.6665, 0.6688, 0.0532], ["Ga", 0.8336, 0.9986, 0.053], ["Ga", 0.6673, 0.1666, 0.0537], ["Ga", 0.8347, 0.4993, 0.0527], ["Ga", 0.0, 0.8335, 0.054], ["Ga", 0.0012, 0.3362, 0.0528], ["N", 0.0, 0.5, 0.0665], ["N", 0.1667, 0.8333, 0.0665], ["N", 0.0, 0.0, 0.0665], ["N", 0.1667, 0.3333, 0.0665], ["N", 0.3333, 0.6667, 0.0665], ["N", 0.3333, 0.1667, 0.0665], ["N", 0.5, 0.5, 0.0665], ["N", 0.6667, 0.8333, 0.0665], ["N", 0.5, 0.0, 0.0665], ["N", 0.6667, 0.3333, 0.0665], ["N", 0.8333, 0.6667, 0.0665], ["N", 0.8333, 0.1667, 0.0665], ["Ga", 0.0, 0.5, 0.1067], ["Ga", 0.1667, 0.8333, 0.1067], ["Ga", 0.0, 0.0, 0.1067], ["Ga", 0.1667, 0.3333, 0.1067], ["Ga", 0.3333, 0.6667, 0.1067], ["Ga", 0.3333, 0.1667, 0.1067], ["Ga", 0.5, 0.5, 0.1067], ["Ga", 0.6667, 0.8333, 0.1067], ["Ga", 0.5, 0.0, 0.1067], ["Ga", 0.6667, 0.3333, 0.1067], ["Ga", 0.8333, 0.6667, 0.1067], ["Ga", 0.8333, 0.1667, 0.1067], ["N", 0.1667, 0.6667, 0.1199], ["N", 0.3333, 1.0, 0.1199], ["N", 0.1667, 0.1667, 0.1199], ["N", 0.3333, 0.5, 0.1199], ["N", 0.5, 0.8333, 0.1199], ["N", 0.5, 0.3333, 0.1199], ["N", 0.6667, 0.6667, 0.1199], ["N", 0.8333, 1.0, 0.1199], ["N", 0.6667, 0.1667, 0.1199], ["N", 0.8333, 0.5, 0.1199], ["N", 0.0, 0.8333, 0.1199], ["N", 1.0, 0.3333, 0.1199], ["Ga", 0.1667, 0.6667, 0.1601], ["Ga", 0.3333, 1.0, 0.1601], ["Ga", 0.1667, 0.1667, 0.1601], ["Ga", 0.3333, 0.5, 0.1601], ["Ga", 0.5, 0.8333, 0.1601], ["Ga", 0.5, 0.3333, 0.1601], ["Ga", 0.6667, 0.6667, 0.1601], ["Ga", 0.8333, 1.0, 0.1601], ["Ga", 0.6667, 0.1667, 0.1601], ["Ga", 0.8333, 0.5, 0.1601], ["Ga", 0.0, 0.8333, 0.1601], ["Ga", 1.0, 0.3333, 0.1601], ["N", 0.0, 0.5, 0.1733], ["N", 0.1667, 0.8333, 0.1733], ["N", 0.0, 0.0, 0.1733], ["N", 0.1667, 0.3333, 0.1733], ["N", 0.3333, 0.6667, 0.1733], ["N", 0.3333, 0.1667, 0.1733], ["N", 0.5, 0.5, 0.1733], ["N", 0.6667, 0.8333, 0.1733], ["N", 0.5, 0.0, 0.1733], ["N", 0.6667, 0.3333, 0.1733], ["N", 0.8333, 0.6667, 0.1733], ["N", 0.8333, 0.1667, 0.1733], ["Ga", 0.0, 0.5, 0.2135], ["Ga", 0.1667, 0.8333, 0.2135], ["Ga", 0.0, 0.0, 0.2135], ["Ga", 0.1667, 0.3333, 0.2135], ["Ga", 0.3333, 0.6667, 0.2135], ["Ga", 0.3333, 0.1667, 0.2135], ["Ga", 0.5, 0.5, 0.2135], ["Ga", 0.6667, 0.8333, 0.2135], ["Ga", 0.5, 0.0, 0.2135], ["Ga", 0.6667, 0.3333, 0.2135], ["Ga", 0.8333, 0.6667, 0.2135], ["Ga", 0.8333, 0.1667, 0.2135], ["N", 0.1667, 0.6667, 0.2266], ["N", 0.3333, 1.0, 0.2266], ["N", 0.1667, 0.1667, 0.2266], ["N", 0.3333, 0.5, 0.2266], ["N", 0.5, 0.8333, 0.2266], ["N", 0.5, 0.3333, 0.2266], ["N", 0.6667, 0.6667, 0.2266], ["N", 0.8333, 1.0, 0.2266], ["N", 0.6667, 0.1667, 0.2266], ["N", 0.8333, 0.5, 0.2266], ["N", 0.0, 0.8333, 0.2266], ["N", 1.0, 0.3333, 0.2266], ["H", 0.3333, 1.0, 0.2476], ["H", 0.1667, 0.1667, 0.2476], ["H", 0.3333, 0.5, 0.2476], ["H", 0.5, 0.8333, 0.2476], ["H", 0.6667, 0.6667, 0.2476], ["H", 0.6667, 0.1667, 0.2476], ["H", 0.8333, 0.5, 0.2476], ["H", 0.0, 0.8333, 0.2476], ["H", 1.0, 0.3333, 0.2476], ["O", 0.5204, 0.0798, 0.7594], ["P", 0.5878, 0.1515, 0.9456], ["O", 0.1753, 0.5543, 0.968], ["O", 0.488, 0.5177, 0.6153], ["P", 0.887, 0.6256, 0.9447], ["O", 0.8825, 0.1716, 0.9653], ["O", 0.8111, 0.6737, 0.9643], ["Nb", 0.2689, 0.3381, 0.8842], ["O", 0.2127, 0.8591, 0.6149], ["O", 0.8538, 0.3982, 0.6982], ["O", 0.6986, 0.6429, 0.8115], ["O", 0.0002, 0.6635, 0.7268], ["Nb", 0.5988, 0.2554, 0.7835], ["O", 0.2119, 0.9921, 0.9236], ["O", 0.0033, 0.769, 0.9305], ["O", 0.6689, 0.8029, 0.6175], ["O", 0.911, 0.6629, 0.786], ["Nb", 0.4802, 0.5736, 0.9393], ["O", 0.3941, 0.4931, 0.8602], ["O", 0.6816, 0.1743, 0.6553], ["O", 0.1733, 0.2044, 0.7923], ["O", 0.2899, 0.5157, 0.9249], ["Nb", 0.3085, 0.0655, 0.696], ["P", 0.7922, 0.059, 0.9446], ["O", 0.1476, 0.0694, 0.7026], ["O", 0.5501, 0.3609, 0.837], ["O", 0.8492, 0.8598, 0.7117], ["Nb", 0.8162, 0.2386, 0.6869], ["O", 0.8101, 0.1805, 0.6126], ["O", 0.5381, 0.7309, 0.671], ["O", 0.0429, 0.919, 0.7672], ["Nb", 0.7675, 0.6964, 0.8954], ["O", 0.7345, 0.0558, 0.7555], ["O", 0.3132, 0.2133, 0.8748], ["O", 0.8962, 0.8738, 0.886], ["O", 0.286, 0.5286, 0.6514], ["P", 0.6751, 0.173, 0.6238], ["O", 0.1911, 0.3443, 0.9629], ["O", 0.6643, 0.2151, 0.811], ["O", 0.163, 0.7743, 0.7734], ["O", 0.8568, 0.6969, 0.6136], ["Nb", 0.9327, 0.0746, 0.8793], ["O", 0.0422, 0.9715, 0.962], ["O", 0.4014, 0.2114, 0.7899], ["O", 0.219, 0.5764, 0.7485], ["O", 0.9794, 0.2991, 0.6628], ["O", 0.0446, 0.5024, 0.6143], ["Nb", 0.3409, 0.2039, 0.927], ["Nb", 0.9566, 0.0317, 0.6968], ["O", 0.6194, 0.8115, 0.7276], ["Nb", 0.3908, 0.3816, 0.7114], ["O", 0.7341, 0.7035, 0.762], ["Nb", 0.5296, 0.5023, 0.8344], ["P", 0.1161, 0.9057, 0.9466], ["O", 0.5087, 0.1704, 0.9221], ["O", 0.1865, 0.8512, 0.9658], ["O", 0.8735, 0.0533, 0.9202], ["O", 0.3442, 0.3368, 0.7538], ["P", 0.7499, 0.6173, 0.7842], ["O", 0.4933, 0.0275, 0.964], ["Nb", 0.1097, 0.4117, 0.6368], ["Nb", 0.8625, 0.8387, 0.6345], ["O", 0.0057, 0.0437, 0.8417], ["P", 0.2523, 0.5331, 0.7203], ["O", 0.5282, 0.484, 0.9647], ["Nb", 0.6488, 0.7106, 0.6982], ["Nb", 0.4719, 0.6532, 0.6346], ["O", 0.6794, 0.6125, 0.8647], ["P", 0.055, 0.8097, 0.7838], ["O", 0.1458, 0.3092, 0.6122], ["O", 0.5408, 0.7942, 0.7839], ["O", 0.7067, 0.9192, 0.9597], ["O", 0.6908, 0.1089, 0.9314], ["O", 0.3237, 0.0238, 0.6572], ["O", 0.9048, 0.1556, 0.7103], ["O", 0.8908, 0.0039, 0.6626], ["O", 0.7407, 0.2851, 0.7538], ["O", 0.2094, 0.6195, 0.7016], ["O", 0.3441, 0.1945, 0.9639], ["P", 0.6609, 0.1312, 0.7439], ["O", 0.6738, 0.4618, 0.7782], ["O", 0.0736, 0.9174, 0.6472], ["O", 0.4567, 0.679, 0.9658], ["O", 0.633, 0.7053, 0.9166], ["O", 0.1833, 0.2125, 0.9179], ["O", 0.6693, 0.2869, 0.9622], ["O", 0.3394, 0.3153, 0.6785], ["O", 0.7645, 0.7264, 0.6668], ["P", 0.3301, 0.2977, 0.7837], ["O", 0.9475, 0.9877, 0.6102], ["O", 0.4384, 0.4007, 0.9146], ["O", 0.5884, 0.5219, 0.7065], ["O", 0.3832, 0.7137, 0.6116], ["O", 0.435, 0.217, 0.7152], ["O", 0.3955, 0.429, 0.8022], ["O", 0.0296, 0.3856, 0.9289], ["O", 0.1912, 0.3767, 0.715], ["O", 0.2775, 0.9068, 0.7152], ["O", 0.7863, 0.0643, 0.8665], ["Nb", 0.6866, 0.8626, 0.7641], ["O", 0.8537, 0.9631, 0.7923], ["O", 0.5453, 0.0377, 0.6137], ["P", 0.1578, 0.4429, 0.9453], ["P", 0.2149, 0.9757, 0.6326], ["O", 0.7991, 0.5627, 0.9184], ["O", 0.6668, 0.3019, 0.614], ["O", 0.2615, 0.106, 0.6144], ["O", 0.9441, 0.5465, 0.9591], ["Nb", 0.0261, 0.0223, 0.8056], ["O", 0.0792, 0.2656, 0.8733], ["Nb", 0.1706, 0.7217, 0.7329], ["O", 0.0767, 0.8715, 0.8133], ["O", 0.4092, 0.5783, 0.7167], ["O", 0.6468, 0.1175, 0.7127]]}, "structure_after_r2scan": {"lattice_angstrom": [[9.567, 5.524, 0.0], [-9.567, 5.524, 0.0], [0.0, 0.0, 48.665]], "sites_fractional": [["Ga", 0.0021, 0.4994, 0.5772], ["Ga", 0.1693, 0.8342, 0.5769], ["Ga", 0.9953, 0.0006, 0.5759], ["Ga", 0.1624, 0.3294, 0.5751], ["Ga", 0.3343, 0.6703, 0.5745], ["Ga", 0.3223, 0.1569, 0.5779], ["Ga", 0.4973, 0.5004, 0.5776], ["Ga", 0.6682, 0.8329, 0.5787], ["Ga", 0.5034, 0.0017, 0.5755], ["Ga", 0.6642, 0.3312, 0.5762], ["Ga", 0.835, 0.6683, 0.5768], ["Ga", 0.8303, 0.1666, 0.5749], ["N", 0.1658, 0.6678, 0.5634], ["N", 0.3353, 1.0, 0.5635], ["N", 0.1637, 0.1643, 0.5628], ["N", 0.3304, 0.4993, 0.5634], ["N", 0.5048, 0.8361, 0.5631], ["N", 0.4929, 0.3293, 0.5657], ["N", 0.666, 0.6652, 0.5639], ["N", 0.8273, 0.9991, 0.5627], ["N", 0.6656, 0.1687, 0.5615], ["N", 0.8337, 0.4997, 0.5647], ["N", 0.0029, 0.835, 0.5637], ["N", 0.9975, 0.3329, 0.5626], ["Ga", 0.1663, 0.667, 0.5232], ["Ga", 0.3338, 0.0002, 0.5234], ["Ga", 0.1663, 0.1661, 0.523], ["Ga", 0.3332, 0.4998, 0.5232], ["Ga", 0.5022, 0.8346, 0.5232], ["Ga", 0.4985, 0.3325, 0.5242], ["Ga", 0.6667, 0.6671, 0.5238], ["Ga", 0.8317, 0.9994, 0.5231], ["Ga", 0.6666, 0.1668, 0.5225], ["Ga", 0.8337, 0.5001, 0.5238], ["Ga", 0.0006, 0.8337, 0.5235], ["Ga", 0.9995, 0.3334, 0.5229], ["N", 0.0, 0.5, 0.51], ["N", 0.1667, 0.8333, 0.51], ["N", 0.0, 0.0, 0.51], ["N", 0.1667, 0.3333, 0.51], ["N", 0.3333, 0.6667, 0.51], ["N", 0.3333, 0.1667, 0.51], ["N", 0.5, 0.5, 0.51], ["N", 0.6667, 0.8333, 0.51], ["N", 0.5, 0.0, 0.51], ["N", 0.6667, 0.3333, 0.51], ["N", 0.8333, 0.6667, 0.51], ["N", 0.8333, 0.1667, 0.51], ["Ga", 0.0, 0.5, 0.4698], ["Ga", 0.1667, 0.8333, 0.4698], ["Ga", 0.0, 0.0, 0.4698], ["Ga", 0.1667, 0.3333, 0.4698], ["Ga", 0.3333, 0.6667, 0.4698], ["Ga", 0.3333, 0.1667, 0.4698], ["Ga", 0.5, 0.5, 0.4698], ["Ga", 0.6667, 0.8333, 0.4698], ["Ga", 0.5, 0.0, 0.4698], ["Ga", 0.6667, 0.3333, 0.4698], ["Ga", 0.8333, 0.6667, 0.4698], ["Ga", 0.8333, 0.1667, 0.4698], ["N", 0.1667, 0.6667, 0.4567], ["N", 0.3333, 1.0, 0.4567], ["N", 0.1667, 0.1667, 0.4567], ["N", 0.3333, 0.5, 0.4567], ["N", 0.5, 0.8333, 0.4567], ["N", 0.5, 0.3333, 0.4567], ["N", 0.6667, 0.6667, 0.4567], ["N", 0.8333, 1.0, 0.4567], ["N", 0.6667, 0.1667, 0.4567], ["N", 0.8333, 0.5, 0.4567], ["N", 0.0, 0.8333, 0.4567], ["N", 1.0, 0.3333, 0.4567], ["Ga", 0.1667, 0.6667, 0.4164], ["Ga", 0.3333, 1.0, 0.4164], ["Ga", 0.1667, 0.1667, 0.4164], ["Ga", 0.3333, 0.5, 0.4164], ["Ga", 0.5, 0.8333, 0.4164], ["Ga", 0.5, 0.3333, 0.4164], ["Ga", 0.6667, 0.6667, 0.4164], ["Ga", 0.8333, 1.0, 0.4164], ["Ga", 0.6667, 0.1667, 0.4164], ["Ga", 0.8333, 0.5, 0.4164], ["Ga", 0.0, 0.8333, 0.4164], ["Ga", 1.0, 0.3333, 0.4164], ["N", 0.0, 0.5, 0.4033], ["N", 0.1667, 0.8333, 0.4033], ["N", 0.0, 0.0, 0.4033], ["N", 0.1667, 0.3333, 0.4033], ["N", 0.3333, 0.6667, 0.4033], ["N", 0.3333, 0.1667, 0.4033], ["N", 0.5, 0.5, 0.4033], ["N", 0.6667, 0.8333, 0.4033], ["N", 0.5, 0.0, 0.4033], ["N", 0.6667, 0.3333, 0.4033], ["N", 0.8333, 0.6667, 0.4033], ["N", 0.8333, 0.1667, 0.4033], ["Ga", 0.0, 0.5, 0.3631], ["Ga", 0.1667, 0.8333, 0.3631], ["Ga", 0.0, 0.0, 0.3631], ["Ga", 0.1667, 0.3333, 0.3631], ["Ga", 0.3333, 0.6667, 0.3631], ["Ga", 0.3333, 0.1667, 0.3631], ["Ga", 0.5, 0.5, 0.3631], ["Ga", 0.6667, 0.8333, 0.3631], ["Ga", 0.5, 0.0, 0.3631], ["Ga", 0.6667, 0.3333, 0.3631], ["Ga", 0.8333, 0.6667, 0.3631], ["Ga", 0.8333, 0.1667, 0.3631], ["N", 0.1667, 0.6667, 0.3499], ["N", 0.3333, 1.0, 0.3499], ["N", 0.1667, 0.1667, 0.3499], ["N", 0.3333, 0.5, 0.3499], ["N", 0.5, 0.8333, 0.3499], ["N", 0.5, 0.3333, 0.3499], ["N", 0.6667, 0.6667, 0.3499], ["N", 0.8333, 1.0, 0.3499], ["N", 0.6667, 0.1667, 0.3499], ["N", 0.8333, 0.5, 0.3499], ["N", 0.0, 0.8333, 0.3499], ["N", 1.0, 0.3333, 0.3499], ["H", 0.3333, 1.0, 0.329], ["H", 0.1667, 0.1667, 0.329], ["H", 0.3333, 0.5, 0.329], ["H", 0.5, 0.8333, 0.329], ["H", 0.6667, 0.6667, 0.329], ["H", 0.6667, 0.1667, 0.329], ["H", 0.8333, 0.5, 0.329], ["H", 0.0, 0.8333, 0.329], ["H", 1.0, 0.3333, 0.329], ["Ga", 0.0086, 0.5099, 0.9948], ["Ga", 0.1696, 0.835, 0.0034], ["Ga", 0.0046, 0.9961, 0.9996], ["Ga", 0.166, 0.3337, 0.0005], ["Ga", 0.3292, 0.6589, 0.9967], ["Ga", 0.3357, 0.1706, 0.0012], ["Ga", 0.5015, 0.4998, 0.0017], ["Ga", 0.6659, 0.841, 0.9978], ["Ga", 0.4981, 0.0004, 0.0017], ["Ga", 0.6694, 0.3282, 0.9997], ["Ga", 0.8284, 0.6654, 0.0022], ["Ga", 0.8395, 0.1668, 0.0019], ["N", 0.1701, 0.669, 0.0131], ["N", 0.3344, 0.0047, 0.0144], ["N", 0.1657, 0.1657, 0.013], ["N", 0.3337, 0.4985, 0.0135], ["N", 0.4977, 0.833, 0.0122], ["N", 0.506, 0.3339, 0.0135], ["N", 0.6646, 0.6733, 0.013], ["N", 0.8382, 0.9971, 0.013], ["N", 0.6701, 0.1637, 0.0138], ["N", 0.8346, 0.4984, 0.0119], ["N", 0.9987, 0.83, 0.0142], ["N", 0.0008, 0.3393, 0.0125], ["Ga", 0.1671, 0.6655, 0.0529], ["Ga", 0.3338, 0.0009, 0.0541], ["Ga", 0.1661, 0.1666, 0.0533], ["Ga", 0.3332, 0.5006, 0.0532], ["Ga", 0.4994, 0.8324, 0.0525], ["Ga", 0.5013, 0.3335, 0.0535], ["Ga", 0.6661, 0.6685, 0.0532], ["Ga", 0.8337, 0.9987, 0.0531], ["Ga", 0.6672, 0.1664, 0.0537], ["Ga", 0.8344, 0.4991, 0.0525], ["Ga", 0.9997, 0.8332, 0.0539], ["Ga", 0.0004, 0.3356, 0.0527], ["N", 0.0, 0.5, 0.0665], ["N", 0.1667, 0.8333, 0.0665], ["N", 0.0, 0.0, 0.0665], ["N", 0.1667, 0.3333, 0.0665], ["N", 0.3333, 0.6667, 0.0665], ["N", 0.3333, 0.1667, 0.0665], ["N", 0.5, 0.5, 0.0665], ["N", 0.6667, 0.8333, 0.0665], ["N", 0.5, 0.0, 0.0665], ["N", 0.6667, 0.3333, 0.0665], ["N", 0.8333, 0.6667, 0.0665], ["N", 0.8333, 0.1667, 0.0665], ["Ga", 0.0, 0.5, 0.1067], ["Ga", 0.1667, 0.8333, 0.1067], ["Ga", 0.0, 0.0, 0.1067], ["Ga", 0.1667, 0.3333, 0.1067], ["Ga", 0.3333, 0.6667, 0.1067], ["Ga", 0.3333, 0.1667, 0.1067], ["Ga", 0.5, 0.5, 0.1067], ["Ga", 0.6667, 0.8333, 0.1067], ["Ga", 0.5, 0.0, 0.1067], ["Ga", 0.6667, 0.3333, 0.1067], ["Ga", 0.8333, 0.6667, 0.1067], ["Ga", 0.8333, 0.1667, 0.1067], ["N", 0.1667, 0.6667, 0.1199], ["N", 0.3333, 1.0, 0.1199], ["N", 0.1667, 0.1667, 0.1199], ["N", 0.3333, 0.5, 0.1199], ["N", 0.5, 0.8333, 0.1199], ["N", 0.5, 0.3333, 0.1199], ["N", 0.6667, 0.6667, 0.1199], ["N", 0.8333, 1.0, 0.1199], ["N", 0.6667, 0.1667, 0.1199], ["N", 0.8333, 0.5, 0.1199], ["N", 0.0, 0.8333, 0.1199], ["N", 1.0, 0.3333, 0.1199], ["Ga", 0.1667, 0.6667, 0.1601], ["Ga", 0.3333, 1.0, 0.1601], ["Ga", 0.1667, 0.1667, 0.1601], ["Ga", 0.3333, 0.5, 0.1601], ["Ga", 0.5, 0.8333, 0.1601], ["Ga", 0.5, 0.3333, 0.1601], ["Ga", 0.6667, 0.6667, 0.1601], ["Ga", 0.8333, 1.0, 0.1601], ["Ga", 0.6667, 0.1667, 0.1601], ["Ga", 0.8333, 0.5, 0.1601], ["Ga", 0.0, 0.8333, 0.1601], ["Ga", 1.0, 0.3333, 0.1601], ["N", 0.0, 0.5, 0.1733], ["N", 0.1667, 0.8333, 0.1733], ["N", 0.0, 0.0, 0.1733], ["N", 0.1667, 0.3333, 0.1733], ["N", 0.3333, 0.6667, 0.1733], ["N", 0.3333, 0.1667, 0.1733], ["N", 0.5, 0.5, 0.1733], ["N", 0.6667, 0.8333, 0.1733], ["N", 0.5, 0.0, 0.1733], ["N", 0.6667, 0.3333, 0.1733], ["N", 0.8333, 0.6667, 0.1733], ["N", 0.8333, 0.1667, 0.1733], ["Ga", 0.0, 0.5, 0.2135], ["Ga", 0.1667, 0.8333, 0.2135], ["Ga", 0.0, 0.0, 0.2135], ["Ga", 0.1667, 0.3333, 0.2135], ["Ga", 0.3333, 0.6667, 0.2135], ["Ga", 0.3333, 0.1667, 0.2135], ["Ga", 0.5, 0.5, 0.2135], ["Ga", 0.6667, 0.8333, 0.2135], ["Ga", 0.5, 0.0, 0.2135], ["Ga", 0.6667, 0.3333, 0.2135], ["Ga", 0.8333, 0.6667, 0.2135], ["Ga", 0.8333, 0.1667, 0.2135], ["N", 0.1667, 0.6667, 0.2266], ["N", 0.3333, 1.0, 0.2266], ["N", 0.1667, 0.1667, 0.2266], ["N", 0.3333, 0.5, 0.2266], ["N", 0.5, 0.8333, 0.2266], ["N", 0.5, 0.3333, 0.2266], ["N", 0.6667, 0.6667, 0.2266], ["N", 0.8333, 1.0, 0.2266], ["N", 0.6667, 0.1667, 0.2266], ["N", 0.8333, 0.5, 0.2266], ["N", 0.0, 0.8333, 0.2266], ["N", 1.0, 0.3333, 0.2266], ["H", 0.3333, 1.0, 0.2476], ["H", 0.1667, 0.1667, 0.2476], ["H", 0.3333, 0.5, 0.2476], ["H", 0.5, 0.8333, 0.2476], ["H", 0.6667, 0.6667, 0.2476], ["H", 0.6667, 0.1667, 0.2476], ["H", 0.8333, 0.5, 0.2476], ["H", 0.0, 0.8333, 0.2476], ["H", 1.0, 0.3333, 0.2476], ["O", 0.4873, 0.0413, 0.7559], ["P", 0.5807, 0.1455, 0.9456], ["O", 0.1511, 0.5392, 0.9671], ["O", 0.4825, 0.5171, 0.6152], ["P", 0.8739, 0.6243, 0.9442], ["O", 0.8735, 0.1552, 0.9649], ["O", 0.8029, 0.6755, 0.9643], ["Nb", 0.2436, 0.3221, 0.8856], ["O", 0.2019, 0.8499, 0.615], ["O", 0.8207, 0.378, 0.7005], ["O", 0.6762, 0.6008, 0.8112], ["O", 0.9746, 0.663, 0.7212], ["Nb", 0.5628, 0.2158, 0.7802], ["O", 0.2045, 0.9854, 0.9234], ["O", 0.9931, 0.765, 0.93], ["O", 0.6589, 0.8006, 0.6174], ["O", 0.8888, 0.6349, 0.7839], ["Nb", 0.4544, 0.5669, 0.9384], ["O", 0.3594, 0.4643, 0.8591], ["O", 0.6704, 0.1685, 0.6549], ["O", 0.1434, 0.1818, 0.7884], ["O", 0.2618, 0.4993, 0.9234], ["Nb", 0.2766, 0.0564, 0.6949], ["P", 0.7796, 0.0445, 0.9442], ["O", 0.1055, 0.0286, 0.7073], ["O", 0.5026, 0.3241, 0.8365], ["O", 0.7898, 0.8391, 0.7137], ["Nb", 0.8, 0.2277, 0.6873], ["O", 0.8051, 0.1799, 0.6126], ["O", 0.5183, 0.7387, 0.6704], ["O", 0.0052, 0.8893, 0.7639], ["Nb", 0.7323, 0.6742, 0.894], ["O", 0.6954, 0.0067, 0.7528], ["O", 0.2966, 0.2003, 0.8781], ["O", 0.8634, 0.8476, 0.8828], ["O", 0.2799, 0.5148, 0.6505], ["P", 0.6686, 0.1703, 0.6236], ["O", 0.1811, 0.339, 0.9629], ["O", 0.6124, 0.1695, 0.8092], ["O", 0.1352, 0.7529, 0.7681], ["O", 0.8431, 0.6877, 0.6144], ["Nb", 0.9055, 0.0496, 0.8777], ["O", 0.0368, 0.967, 0.9618], ["O", 0.3707, 0.1897, 0.7853], ["O", 0.2076, 0.5698, 0.7433], ["O", 0.9655, 0.3012, 0.6635], ["O", 0.0417, 0.5013, 0.6143], ["Nb", 0.3307, 0.1971, 0.9265], ["Nb", 0.9243, 0.009, 0.7004], ["O", 0.5546, 0.749, 0.7311], ["Nb", 0.3548, 0.3547, 0.7102], ["O", 0.7021, 0.6633, 0.7616], ["Nb", 0.4964, 0.4727, 0.8335], ["P", 0.1079, 0.8989, 0.9464], ["O", 0.503, 0.1666, 0.9221], ["O", 0.1768, 0.8425, 0.9654], ["O", 0.8552, 0.0334, 0.9192], ["O", 0.3213, 0.3323, 0.7518], ["P", 0.7254, 0.5795, 0.7833], ["O", 0.4859, 0.0226, 0.9642], ["Nb", 0.0989, 0.4055, 0.6371], ["Nb", 0.848, 0.828, 0.6358], ["O", 0.9846, 0.0259, 0.8395], ["P", 0.2181, 0.5107, 0.7154], ["O", 0.5153, 0.4897, 0.9641], ["Nb", 0.6032, 0.6874, 0.6979], ["Nb", 0.4639, 0.6532, 0.6341], ["O", 0.6413, 0.5788, 0.8643], ["P", 0.0272, 0.7851, 0.7799], ["O", 0.1301, 0.3001, 0.6122], ["O", 0.5221, 0.7584, 0.7888], ["O", 0.6937, 0.9054, 0.9596], ["O", 0.681, 0.0985, 0.9315], ["O", 0.3105, 0.0175, 0.6565], ["O", 0.8881, 0.1479, 0.7113], ["O", 0.883, 0.9931, 0.6649], ["O", 0.714, 0.2409, 0.7531], ["O", 0.1563, 0.5801, 0.6968], ["O", 0.3413, 0.1906, 0.9635], ["P", 0.6303, 0.0905, 0.7416], ["O", 0.6558, 0.4253, 0.7765], ["O", 0.0601, 0.9053, 0.6472], ["O", 0.4266, 0.6741, 0.9637], ["O", 0.6036, 0.6964, 0.9147], ["O", 0.1699, 0.2048, 0.9204], ["O", 0.6656, 0.2806, 0.9621], ["O", 0.2903, 0.2496, 0.6796], ["O", 0.7329, 0.7157, 0.6667], ["P", 0.3006, 0.2785, 0.7812], ["O", 0.9315, 0.9753, 0.6108], ["O", 0.4229, 0.3964, 0.9147], ["O", 0.5462, 0.4917, 0.7027], ["O", 0.3722, 0.7097, 0.6114], ["O", 0.3996, 0.1926, 0.7179], ["O", 0.3655, 0.4047, 0.8007], ["O", 0.0043, 0.3607, 0.9293], ["O", 0.1603, 0.3521, 0.7138], ["O", 0.2542, 0.8875, 0.7103], ["O", 0.7605, 0.0418, 0.8648], ["Nb", 0.6523, 0.8189, 0.7651], ["O", 0.8265, 0.9338, 0.7914], ["O", 0.5401, 0.0349, 0.6131], ["P", 0.1343, 0.4269, 0.945], ["P", 0.2017, 0.966, 0.6324], ["O", 0.7808, 0.5603, 0.9183], ["O", 0.6602, 0.2991, 0.6138], ["O", 0.2427, 0.093, 0.6135], ["O", 0.9269, 0.5406, 0.958], ["Nb", 0.0013, 0.9975, 0.8035], ["O", 0.0546, 0.2401, 0.8739], ["Nb", 0.1425, 0.7073, 0.727], ["O", 0.057, 0.8501, 0.8094], ["O", 0.369, 0.5505, 0.7064], ["O", 0.6234, 0.087, 0.7104]]}, "definitions": "The barrier for holes is the channel's valence edge less the insulator's, and that for electrons is the insulator's conduction edge less the channel's. By our own rule, the glass's valence edge passes over one filled level for every 20 anions, which in oxides usually puts it 0.2 to 0.7 eV under the highest, and with nitrogen can put it further. Its conduction edge passes over up to as many empty levels that are spread over fewer than ten atoms.", "run_times": ["r²SCAN and HSE06 on the channel's crystal (4 atoms): 11 s on 16 vCPUs (Intel Xeon).", "melt, quench and vibrations of the glass with PET-MAD, 6 runs (105 atoms): 1,366 to 2,475 s each on 4 vCPUs (AMD EPYC).", "r²SCAN relaxation of the glass in the DFT code, 6 runs (105 atoms): 176 to 1,262 s each on 16 vCPUs (AMD EPYC, Intel Xeon).", "levels of the glass in the DFT code, once with HSE06 and twice with dielectric-dependent PBE0, 6 runs (105 atoms): 277 to 709 s each on 16 vCPUs (AMD EPYC, Intel Xeon).", "melt and quench of the insulator on the channel with PET-MAD, 10 runs (282 atoms): 1,297 to 1,551 s each on 16 vCPUs (AMD EPYC).", "r²SCAN relaxation of the stack in the DFT code, 10 runs (372 atoms): 467 to 1,531 s each on 16 vCPUs (Intel Xeon)."]}